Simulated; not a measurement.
{"series": "Ions by the loss of OEt from Ga(OEt)X2, in the gas", "what_changes": "the ligand X", "about": "These values are gathered from the members' own records, and the series may have further members that aren't given here. A pair of members is compared in the methods that have both. The methods disagree on it if two put it in opposite orders, each by more than any stated margin, and it's otherwise too close to tell if one is within that margin. Signs are counted likewise. A percentage is null where the mean size is within the margin. Agreement between methods doesn't show that they're right.", "quantities": [{"quantity": "the threshold at 0 K of dissociative attachment, with the electron on what is lost, in eV", "methods_and_checks": ["A threshold is the least energy that an electron has to bring for the parts at rest, with no barrier or resonance calculated, and a negative one means that the step gives out energy. Single points in PySCF, in a triple-zeta basis with diffuse functions (quadruple zeta for CCSD(T)), on ωB97X-D3(BJ) structures, with a shared spin–orbit shift and, unless the value is vertical, zero-point energy. A member may never have been made. Each ion has the lowest form that any start reached. Other isomers weren't searched for, and may lie lower. Thresholds of attachment aren't checked against measurements."], "members": [{"member": "e⁻ + GaH2(OEt) → GaH2 + OEt⁻ (X = H)", "ωB97M-V": 2.38, "PBE0-D3(BJ)": 2.32, "r²SCAN-D4": 2.28, "B2GP-PLYP-D3(BJ)": 2.48, "CCSD(T)": 2.48}, {"member": "e⁻ + GaMe2(OEt) → GaMe2 + OEt⁻ (X = Me)", "ωB97M-V": 2.46, "PBE0-D3(BJ)": 2.38, "r²SCAN-D4": 2.34, "B2GP-PLYP-D3(BJ)": 2.52, "CCSD(T)": 2.57}], "agreement": {"margin": 0.05, "all methods": {"on_each_member's_sign": {"agree": 2, "disagree": 0}, "on_each_pair's_order": {"agree": 0, "disagree": 0, "too_close_to_tell": 1}}, "PBE0-D3(BJ) against ωB97M-V": {"on_each_member's_sign": {"agree": 2, "disagree": 0}, "on_each_pair's_order": {"agree": 1, "disagree": 0}, "mean_difference": -0.07, "mean_absolute_difference_as_percent_of_the_mean_size": 2.9, "mean_absolute_difference_in_changes_between_members_as_percent_of_their_mean_size": 25.0}, "r²SCAN-D4 against ωB97M-V": {"on_each_member's_sign": {"agree": 2, "disagree": 0}, "on_each_pair's_order": {"agree": 1, "disagree": 0}, "mean_difference": -0.11, "mean_absolute_difference_as_percent_of_the_mean_size": 4.5, "mean_absolute_difference_in_changes_between_members_as_percent_of_their_mean_size": 25.0}, "B2GP-PLYP-D3(BJ) against ωB97M-V": {"on_each_member's_sign": {"agree": 2, "disagree": 0}, "on_each_pair's_order": {"agree": 0, "disagree": 0, "too_close_to_tell": 1}, "mean_difference": 0.08, "mean_absolute_difference_as_percent_of_the_mean_size": 3.3, "mean_absolute_difference_in_changes_between_members_as_percent_of_their_mean_size": 50.0}, "CCSD(T) against ωB97M-V": {"on_each_member's_sign": {"agree": 2, "disagree": 0}, "on_each_pair's_order": {"agree": 1, "disagree": 0}, "mean_difference": 0.105, "mean_absolute_difference_as_percent_of_the_mean_size": 4.3, "mean_absolute_difference_in_changes_between_members_as_percent_of_their_mean_size": 12.5}}}, {"quantity": "the threshold at 0 K of dissociative ionisation, in eV", "methods_and_checks": ["A threshold is the least energy that an electron has to bring for the parts at rest, with no barrier or resonance calculated, and a negative one means that the step gives out energy. Single points in PySCF, in a triple-zeta basis with diffuse functions (quadruple zeta for CCSD(T)), on ωB97X-D3(BJ) structures, with a shared spin–orbit shift and, unless the value is vertical, zero-point energy. A member may never have been made. Each ion has the lowest form that any start reached. Other isomers weren't searched for, and may lie lower. The check that follows covers only the members that are marked as within it. On 16 measured thresholds of dissociative ionisation (of halomethanes, three hydrides and three carbonyls), ωB97M-V is off by a mean of 0.25 eV (2.1%), which passes the limit of 3% that was set beforehand, as do its trends."], "members": [{"member": "e⁻ + GaH2(OEt) → GaH2⁺ + OEt + 2 e⁻ (X = H)", "note": "OEt keeps 1 imaginary mode, of up to 64i cm⁻¹, which pushing the atoms that way didn't remove.", "ωB97M-V": 10.89, "PBE0-D3(BJ)": 10.82, "r²SCAN-D4": 10.94, "B2GP-PLYP-D3(BJ)": 11.04, "CCSD(T)": 11.14}, {"member": "e⁻ + GaMe2(OEt) → GaMe2⁺ + OEt + 2 e⁻ (X = Me)", "note": "OEt keeps 1 imaginary mode, of up to 64i cm⁻¹, which pushing the atoms that way didn't remove.", "ωB97M-V": 9.89, "PBE0-D3(BJ)": 9.75, "r²SCAN-D4": 9.84, "B2GP-PLYP-D3(BJ)": 10.0, "CCSD(T)": 10.18}], "agreement": {"margin": 0.05, "all methods": {"on_each_member's_sign": {"agree": 2, "disagree": 0}, "on_each_pair's_order": {"agree": 1, "disagree": 0}}, "PBE0-D3(BJ) against ωB97M-V": {"on_each_member's_sign": {"agree": 2, "disagree": 0}, "on_each_pair's_order": {"agree": 1, "disagree": 0}, "mean_difference": -0.105, "mean_absolute_difference_as_percent_of_the_mean_size": 1.0, "mean_absolute_difference_in_changes_between_members_as_percent_of_their_mean_size": 7.0}, "r²SCAN-D4 against ωB97M-V": {"on_each_member's_sign": {"agree": 2, "disagree": 0}, "on_each_pair's_order": {"agree": 1, "disagree": 0}, "mean_difference": 0.0, "mean_absolute_difference_as_percent_of_the_mean_size": 0.5, "mean_absolute_difference_in_changes_between_members_as_percent_of_their_mean_size": 10.0}, "B2GP-PLYP-D3(BJ) against ωB97M-V": {"on_each_member's_sign": {"agree": 2, "disagree": 0}, "on_each_pair's_order": {"agree": 1, "disagree": 0}, "mean_difference": 0.13, "mean_absolute_difference_as_percent_of_the_mean_size": 1.3, "mean_absolute_difference_in_changes_between_members_as_percent_of_their_mean_size": 4.0}, "CCSD(T) against ωB97M-V": {"on_each_member's_sign": {"agree": 2, "disagree": 0}, "on_each_pair's_order": {"agree": 1, "disagree": 0}, "mean_difference": 0.27, "mean_absolute_difference_as_percent_of_the_mean_size": 2.6, "mean_absolute_difference_in_changes_between_members_as_percent_of_their_mean_size": 4.0}}}, {"quantity": "the threshold at 0 K of dissociative attachment, with the electron on what remains, in eV", "methods_and_checks": ["A threshold is the least energy that an electron has to bring for the parts at rest, with no barrier or resonance calculated, and a negative one means that the step gives out energy. Single points in PySCF, in a triple-zeta basis with diffuse functions (quadruple zeta for CCSD(T)), on ωB97X-D3(BJ) structures, with a shared spin–orbit shift and, unless the value is vertical, zero-point energy. A member may never have been made. Each ion has the lowest form that any start reached. Other isomers weren't searched for, and may lie lower. Thresholds of attachment aren't checked against measurements."], "members": [{"member": "e⁻ + GaH2(OEt) → GaH2⁻ + OEt (X = H)", "note": "OEt keeps 1 imaginary mode, of up to 64i cm⁻¹, which pushing the atoms that way didn't remove.", "ωB97M-V": 2.75, "PBE0-D3(BJ)": 2.66, "r²SCAN-D4": 2.68, "B2GP-PLYP-D3(BJ)": 3.01, "CCSD(T)": 2.94}, {"member": "e⁻ + GaMe2(OEt) → GaMe2⁻ + OEt (X = Me)", "note": "OEt keeps 1 imaginary mode, of up to 64i cm⁻¹, which pushing the atoms that way didn't remove.", "ωB97M-V": 3.03, "PBE0-D3(BJ)": 2.95, "r²SCAN-D4": 2.95, "B2GP-PLYP-D3(BJ)": 3.19, "CCSD(T)": 3.17}], "agreement": {"margin": 0.05, "all methods": {"on_each_member's_sign": {"agree": 2, "disagree": 0}, "on_each_pair's_order": {"agree": 1, "disagree": 0}}, "PBE0-D3(BJ) against ωB97M-V": {"on_each_member's_sign": {"agree": 2, "disagree": 0}, "on_each_pair's_order": {"agree": 1, "disagree": 0}, "mean_difference": -0.085, "mean_absolute_difference_as_percent_of_the_mean_size": 2.9, "mean_absolute_difference_in_changes_between_members_as_percent_of_their_mean_size": 3.6}, "r²SCAN-D4 against ωB97M-V": {"on_each_member's_sign": {"agree": 2, "disagree": 0}, "on_each_pair's_order": {"agree": 1, "disagree": 0}, "mean_difference": -0.075, "mean_absolute_difference_as_percent_of_the_mean_size": 2.6, "mean_absolute_difference_in_changes_between_members_as_percent_of_their_mean_size": 3.6}, "B2GP-PLYP-D3(BJ) against ωB97M-V": {"on_each_member's_sign": {"agree": 2, "disagree": 0}, "on_each_pair's_order": {"agree": 1, "disagree": 0}, "mean_difference": 0.21, "mean_absolute_difference_as_percent_of_the_mean_size": 7.3, "mean_absolute_difference_in_changes_between_members_as_percent_of_their_mean_size": 35.7}, "CCSD(T) against ωB97M-V": {"on_each_member's_sign": {"agree": 2, "disagree": 0}, "on_each_pair's_order": {"agree": 1, "disagree": 0}, "mean_difference": 0.165, "mean_absolute_difference_as_percent_of_the_mean_size": 5.7, "mean_absolute_difference_in_changes_between_members_as_percent_of_their_mean_size": 17.9}}}]}